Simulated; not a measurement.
{"title": "Dissociative adsorption, on bare Ta(110): AlCl₃ monomer dissociates at its bond to Cl", "sort": "dissociative adsorption", "process": "Steps of this sort occur in chemical vapour and atomic layer deposition. These molecules and this surface are one of many combinations that were calculated for comparison, and need not be a working process.", "equation": "AlCl₃ → AlCl₂* + Cl*", "notation": "A star marks what is bound to the surface. AlCl₃ arrives as a monomer. Such compounds can form dimers or chains, and the energies leave out what it takes to part those.", "surface": "bare Ta(110)", "molecules": ["AlCl₃, aluminium trichloride"], "series": [{"series": "on several surfaces: AlCl₃ monomer dissociates at its bond to Cl", "what_changes": "the surface", "here": "bare Ta(110)"}, {"series": "on bare Ta(110): MCl₃ dissociates at its bond to Cl", "what_changes": "the central atom M", "here": "Al (monomer)"}, {"series": "on bare Ta(110): AlL₃ dissociates at its bond to L", "what_changes": "the ligand L", "here": "Cl (monomer)"}], "method": {"slab": "The slab was cut from the bulk crystal, with 4 atomic layers. The lowest 2 are held at the bulk's places. The cell has r²SCAN+rVV10's own lattice constants. For this record DFT relaxed all but the 32 held atoms of the slab's 64 (Ta₆₄), in a periodic cell of 11.41 by 11.41 Å at 109° (1.23 nm²) that is 25 Å high.", "dft": "Plane-wave PAW DFT in our DFT code, with a cutoff of 510 eV (around which the plane waves fade out), a 3×3 mesh of k-points shifted from Γ by 0.5 and 0.5 of a step, Gaussian smearing of 0.2 eV and a dipole correction. Each gas is one molecule in a box, at the same cutoff. Structures were converged on r²SCAN+rVV10's own forces, to 0.03 eV/Å unless a doubt says otherwise, by our optimiser, in which a learned potential only chooses the next point. Each energy is then a single point with a search for lower electronic states, magnetic ones included. The values in rev-vdW-DF2 and RPBE are such single points on r²SCAN+rVV10's structures, and not those methods' own minima or saddles. RPBE has no dispersion term, so can put a state that dispersion binds, as it does a large adsorbed molecule, far too high.", "search": "Paths were searched with the potential PET-MAD (PET-MAD-S 1.6, learned from r²SCAN without spin), with D3(BJ) added. From 6 choices of reacting atoms it relaxed 160 poses with the bonds half made, tried to climb from 25 of them to saddles, and drove the bonds from 20 other starts, and found 17 paths, repeats included. The choices were of these sorts: over one Ta atom; with the molecule's Al brought to a Ta atom bonded to ten Ta, and its Cl to a Ta atom bonded to ten Ta. A second learned potential made 127 further searches for saddles and relaxed 200 poses of the adsorbed gas. One of the lowest paths was then tried in DFT. A lower path, or another reaction altogether, may exist. Any barrier between the gas and the path's start wasn't searched for in DFT.", "zero_point_terms": "They are harmonic, from the vibrations of 6 atoms at and around the reacting bonds, with all the others held. Each is for r²SCAN+rVV10's own states, and needn't suit a method whose value is between others."}, "known_errors": ["This sort of step missed our check against measurements. Against 10 barriers from the gas to the dissociation of H₂, CH₄ and NH₃ on elemental metals, derived from experiments, r²SCAN+rVV10 was off by 0.34 eV on average (55% of their mean size), and too low in 9. Of 24 differences over 0.3 eV between those cases, r²SCAN+rVV10 had the right sign in 24, and was off by 0.26 eV (35%) on average. Most of the references are for a rigid face, where ours relaxes. That of H₂ on Ru is on the way in from the gas, where ours is a later saddle. No precursor was checked.", "In 97 random steps of this kind, searched with one potential, a second search with twice the tries found a path more than 0.1 eV lower, or one with no barrier, in 16, where barriers averaged 0.9 eV. Three slower ones hadn't ended, and neither search can find a mechanism that wasn't among its routes.", "On our structures, mostly of non-metals, VASP's single points repeated 133 of r²SCAN+rVV10's barriers to 0.008 eV on average (1% of their mean size), and 159 reaction energies to 0.012 eV (1%). A finer k-mesh moved such values by under 0.01 eV on average (under 1%), and by 0.17 eV at most.", "Energies are electronic ones, extrapolated to no smearing, with no zero-point, thermal or entropy terms and no spin–orbit coupling. They hold for this slab and coverage, and the slab's size wasn't varied for this case."], "doubts": ["Some of these results are doubtful; see the notes after them."], "reacting_bonds": {"site_and_mechanism": "with the molecule's Al brought to a Ta atom bonded to ten Ta, and its Cl to a Ta atom bonded to ten Ta", "bonds_to_break": ["Al65–Cl66"], "pairs_that_the_search_drew_together": ["Al65–Ta50", "Cl66–Ta61"]}, "outcome": "No barrier was found along this path. DFT followed it downhill to the reacted state. It starts 0.40 eV below the reactants apart, with the gas's nearest atom 4.5 Å from one of the surface's.", "values": [{"quantity": "barrier from the path's start to its end", "definition": "No saddle was found, in r²SCAN+rVV10. The other methods didn't test that.", "eV": {"r²SCAN+rVV10": 0.0}}, {"quantity": "reaction energy, with further reactions", "definition": "The energy of the path's end less that of the reactants apart. It's negative where the step releases energy. The product is the minimum in which this path ends, and may not be the lowest. It isn't that of the equation as written, since other bonds have changed too (in the path's end, Ta51–Al65, Ta52–Cl67, Ta62–Al65, Ta63–Cl67 and Ta64–Cl67 formed, and Al65–Cl67 parted).", "eV": {"r²SCAN+rVV10": -4.54, "rev-vdW-DF2": -3.89, "RPBE": -2.78}, "agreement": "The slab's 2 methods with dispersion agree on the sign, and span 0.65 eV, or 14% of r²SCAN+rVV10's value. RPBE, without dispersion, has the same sign as r²SCAN+rVV10.", "zero_point_term_to_add_eV": {"r²SCAN+rVV10": 0.0}}, {"quantity": "reaction energy to the lowest product found", "definition": "The same equation's energy, to the lowest product of a separate search over sites and conformers, which a learned potential proposed and DFT relaxed. No path to that product was calculated. This case's series take this value. Its route or site, before it relaxed: with the molecule's Al brought to a Ta atom bonded to ten Ta, and its Cl to a Ta atom bonded to ten Ta. In it Al65 is bonded to Cl68, Cl67, Ta54, Ta49 and Ta50; Cl66 is bonded to Ta62, Ta51 and Ta50.", "eV": {"r²SCAN+rVV10": -3.68, "rev-vdW-DF2": -3.19, "RPBE": -2.24}, "agreement": "The slab's 2 methods with dispersion agree on the sign, and span 0.49 eV, or 13% of r²SCAN+rVV10's value. RPBE, without dispersion, has the same sign as r²SCAN+rVV10."}], "states": {"about": "All of these are r²SCAN+rVV10's, unless a key names another method. An atom's number is its place in the cell, and a bonded neighbour is any atom within about 1.3 times the sum of the covalent radii, which at a saddle can be a mere contact. Energies count from the surface before the step, with any arriving gas far away. Where a molecule has no bound empty level, its LUMO is a state of its box. A d band's centre is taken from 10 eV below the Fermi level to 5 eV above. The dipole is the whole cell's, and is positive where its positive end is on top.", "in_order": [{"state": "the surface before the step", "is": "a minimum", "bonded_neighbours_Å": {"Ta50": "10 Ta at 2.78 to 3.30", "Ta61": "10 Ta at 2.78 to 3.30"}, "bader_charges_e": {"Ta50": -0.13, "Ta61": -0.13}, "work_function_eV": 4.98, "d_band_centres_from_the_fermi_level_eV": {"Ta50": 0.65, "Ta61": 0.65}, "dipole_e_Å": 0.04}, {"state": "the arriving gas", "is": "a molecule of AlCl₃", "lengths_Å": {"Al65–Cl66": 2.07}, "bonded_neighbours_Å": {"Al65": "Cl67 2.07, Cl68 2.07, Cl66 2.07", "Cl66": "Al65 2.07"}, "bader_charges_e": {"Al65": 2.44, "Cl66": -0.81}, "homo_lumo_gap_eV": {"r²SCAN+rVV10": 6.51}}, {"state": "the path's start", "is": "no minimum, but the point from which DFT's free relaxation began, as the potential's search placed it", "energy_eV": -0.4, "lengths_Å": {"Al65–Cl66": 2.08, "Al65–Ta50": 4.47, "Cl66–Ta61": 4.55}}, {"state": "the path's end", "is": "a minimum", "energy_eV": -4.54, "lengths_Å": {"Al65–Cl66": 3.76, "Al65–Ta50": 2.66, "Cl66–Ta61": 3.34}, "bonded_neighbours_Å": {"Ta50": "Al65 2.66, 10 Ta at 2.76 to 3.33", "Ta61": "10 Ta at 2.76 to 3.33", "Al65": "Cl68 2.09, Ta50 2.66, Ta51 2.81, Ta62 2.87", "Cl66": "Ta57 2.52, Ta62 2.55, Ta58 2.67"}, "bader_charges_e": {"Ta50": -0.17, "Ta61": -0.04, "Al65": 0.77, "Cl66": -0.73, "sum over the atoms from the gas": -1.52}, "work_function_eV": 4.96, "dipole_e_Å": 0.05, "other_bonds_since_the_reactants": "Ta51–Al65, Ta52–Cl67, Ta57–Cl66, Ta58–Cl66, Ta62–Al65, Ta62–Cl66, Ta63–Cl67 and Ta64–Cl67 formed, and Al65–Cl67 parted"}]}, "structures": {"about": "Positions in Å of the reacting groups and the atoms that hold them, with the vacuum along +z. The slab is periodic in its plane, so two bonded atoms may be printed a cell apart. The minima and saddles are r²SCAN+rVV10's.", "the path's start": "Ta50 2.85 8.07 12.87; Ta51 1.91 10.75 12.89; Ta52 0.96 13.44 12.88; Ta57 -1.90 5.38 12.88; Ta58 -2.85 8.07 12.88; Ta61 0.95 5.38 12.88; Ta62 0.01 8.07 12.89; Ta63 -0.95 10.76 12.88; Ta64 -1.90 13.44 12.88; Al65 2.27 8.43 17.29; Cl66 2.04 6.37 17.19; Cl67 0.60 9.64 17.46; Cl68 4.16 9.24 17.50", "the path's end": "Ta50 2.89 8.07 12.85; Ta51 1.91 10.76 12.92; Ta52 1.01 13.54 12.91; Ta57 -1.96 5.31 12.92; Ta58 -2.89 8.11 12.92; Ta61 0.96 5.35 12.92; Ta62 0.05 8.14 12.98; Ta63 -1.02 10.71 12.94; Ta64 -1.95 13.50 12.91; Al65 1.80 8.98 15.09; Cl66 -1.34 6.93 14.75; Cl67 -0.29 12.35 14.71; Cl68 1.48 9.12 17.16"}, "notes_on_the_results": {"doubts": ["By the path's end, Ta51–Al65, Ta52–Cl67, Ta62–Al65, Ta63–Cl67 and Ta64–Cl67 formed, and Al65–Cl67 parted too. The equation doesn't show that, and the energies include it."]}, "run_times": ["search for the step's paths with the learned potential PET-MAD and D3(BJ) (68 atoms): 1,325 s on 16 vCPUs (AMD EPYC).", "first guesses at the step's saddles with the learned potential PET-MAD and D3(BJ) (68 atoms): 191 s on 16 vCPUs (AMD EPYC).", "searches for saddles and their ends with a learned potential, and not DFT, 3 runs (68 atoms): 6 to 30 s each on one shared H100.", "turning groups about their bonds, with no energies: 3 s on 4 vCPUs (AMD EPYC).", "relaxations with a learned potential, and not DFT, 2 runs (68 atoms): 18 to 31 s each on one shared H100.", "checks of the proposed structures with the learned potential PET-MAD and D3(BJ), 2 runs (68 atoms): 17 to 92 s each on 8 vCPUs (Intel Xeon).", "r²SCAN+rVV10 relaxation in our DFT code, with the learned potential PET-MAD choosing the steps, 6 runs (64 to 68 atoms): 187 to 3,305 s each on 16 vCPUs (AMD EPYC, Intel Xeon).", "r²SCAN+rVV10 single point in our DFT code, with a search for lower electronic states, 8 runs (64 to 68 atoms): 1,110 to 7,803 s each on 16 vCPUs (AMD EPYC, AMD EPYC 9755, Intel Xeon, Intel Xeon 6975P-C).", "r²SCAN+rVV10 relaxation of a molecule in our DFT code, with the learned potential PET-MAD choosing the steps (4 atoms): 19 s on 8 vCPUs (AMD EPYC).", "r²SCAN+rVV10 single point of a molecule in our DFT code, with a search for lower electronic states (4 atoms): 19 s on 8 vCPUs (AMD EPYC).", "r²SCAN+rVV10 search for saddles and their ends in our DFT code, with the learned potential PET-MAD choosing the steps (68 atoms): 5,387 s on 16 vCPUs (Intel Xeon).", "search for the lowest product with the learned potential PET-MAD and D3(BJ) (68 atoms): 180 s on 16 vCPUs (AMD EPYC).", "rev-vdW-DF2 single point in our DFT code, with a search for lower electronic states, 3 runs (64 to 68 atoms): 635 to 1,033 s each on 16 vCPUs (AMD EPYC, AMD EPYC 9755, Intel Xeon).", "RPBE single point in our DFT code, with a search for lower electronic states, 3 runs (64 to 68 atoms): 737 to 1,653 s each on 16 vCPUs (Intel Xeon, Intel Xeon 6975P-C).", "rev-vdW-DF2 single point of a molecule in our DFT code, with a search for lower electronic states (4 atoms): 13 s on 8 vCPUs (AMD EPYC).", "RPBE single point of a molecule in our DFT code, with a search for lower electronic states (4 atoms): 10 s on 8 vCPUs (AMD EPYC).", "r²SCAN+rVV10 force constants by finite differences in our DFT code, 2 runs (64 to 68 atoms): 838 to 3,806 s each on 16 vCPUs (AMD EPYC, Intel Xeon).", "r²SCAN+rVV10 force constants by finite differences in our DFT code (4 atoms): 55 s on 8 vCPUs (AMD EPYC)."]}